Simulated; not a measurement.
{"formula": "K2Sn2S5", "space_group": "C2/c", "property": "an insulator's gap by self-consistent GW, the same whatever the starting functional", "method": {"name": "QSGW, starting from the crystal as relaxed in r²SCAN+rVV10", "program": "VASP 6.6.1; our DFT code", "as_run": ["QSGW, by VASP on top of our DFT code's G₀W₀, on the structure that r²SCAN+rVV10 relaxed in our DFT code, without spin–orbit coupling or phonons. Starting from HSE06, the levels and orbitals are iterated in both G and the screening."], "by_quantity": ["band gap, least direct gap: QSGW"], "in_general": "Quasiparticle self-consistent GW iterates the levels and orbitals until they reproduce themselves, so it doesn't depend on the starting functional. Its screening lacks the attraction between electrons and holes and is too weak, so its gaps were 0.55 eV wider than measured ones on average over 154 crystals (Großmann and colleagues, 2025). Spin–orbit coupling and phonons, which both narrow gaps, are left out. Our DFT code calculates the first step and VASP the further cycles. Our own scripts extrapolate the first step in plane waves and k-points, add the cycles' change, corrected for their coarse mesh, and interpolate onto denser bands."}, "notes": ["QSGW, by VASP on top of our DFT code's G₀W₀, on the structure that r²SCAN+rVV10 relaxed in our DFT code, without spin–orbit coupling or phonons. Starting from HSE06, the levels and orbitals are iterated in both G and the screening."], "values": {"band_gap_by_QSGW_in_eV": 3.3, "least_direct_gap_by_QSGW_in_eV": 3.45}, "structure": {"cell": {"a": 11.04, "b": 7.705, "c": 11.628, "beta": 108.19}, "sites": [["K", "8f", 0.2219, 0.1653, 0.3177], ["Sn", "8f", 0.0934, 0.3419, 0.9416], ["S", "4e", 0, 0.8236, 0.25], ["S", "8f", 0.02, 0.3677, 0.1191], ["S", "8f", 0.1965, 0.0476, 0.0396]], "relaxed_in": "r²SCAN+rVV10", "starting_structure": "a calculated one from the Materials Project"}, "notes_on_the_results": {"notes": ["Band gap by QSGW: 3.30 eV, indirect, from the zone-boundary point k = (1, 0, 0) to Γ. The least direct gap is 3.45 eV, at Γ. Here k is in the reciprocal axes of the conventional cell.", "Between the two edge states HSE06 gives a gap of 2.41 eV, one step of GW from it gives 3.02 and QSGW gives 3.30.", "Spin–orbit coupling changes r²SCAN's gap by under 0.02 eV, which isn't included."], "on_the_method": {"caveats": ["The numerical error is about ±0.10 eV, its largest part from the cycles' k-mesh."], "uncertainty_of_the_calculation": {"band gap": "0.1 eV"}}}, "run_times": {"this_calculation": ["Our DFT code, G₀W₀@HSE06 quasiparticle energies with their ground state (18 atoms, 4 k-points, 1,143 bands, 100 eV screening cutoff): 72 s on 4 vCPUs (AMD EPYC).", "Our DFT code, G₀W₀@HSE06 quasiparticle energies with their ground state (18 atoms, 15 k-points, 1,143 bands, 100 eV screening cutoff): 56 s on 16 vCPUs (AMD EPYC).", "Our DFT code, G₀W₀@r²SCAN quasiparticle energies with their ground state, 2 runs (18 atoms, 2 k-points): 18 s (1,143 bands, 100 eV screening cutoff) and 37 s (1,240 bands, 105 eV screening cutoff) on 4 vCPUs (AMD EPYC).", "Our DFT code, G₀W₀@r²SCAN quasiparticle energies with their ground state (18 atoms, 2 k-points, 2,353 bands, 165 eV screening cutoff): 29 s on 16 vCPUs (AMD EPYC).", "Our DFT code, G₀W₀@r²SCAN quasiparticle energies with their ground state (18 atoms, 2 k-points, 4,564 bands, 260 eV screening cutoff): 72 s on 60 vCPUs (AMD EPYC).", "Our DFT code, r²SCAN+rVV10 single point with band energies (18 atoms, 24 k-points, bands at 5 k-points): 8 s on 4 vCPUs (AMD EPYC).", "Our DFT code, r²SCAN single point (18 atoms, 24 k-points): 9 s on 4 vCPUs (AMD EPYC).", "Our DFT code, r²SCAN single point (18 atoms, 96 k-points): 6 s on 16 vCPUs (AMD EPYC).", "Our DFT code, r²SCAN single point with band energies, 2 runs (18 atoms, 24 k-points): 8 s (bands at 18 k-points) and 9 s (bands at 51 k-points) on 16 vCPUs.", "Our DFT code, r²SCAN single point with band energies (18 atoms, 24 k-points, bands at 1 k-point): 7 s on 4 vCPUs (AMD EPYC).", "Our DFT code, r²SCAN+SOC single point with band energies (18 atoms, 24 k-points, with a search for the band edges over many further k-points): 18 s on 16 vCPUs (AMD EPYC)."]}}